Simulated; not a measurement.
{"title": "Ligand's substitution by a radical, on α-cristobalite SiO₂(101) with 4.9 single silanols per nm²: first AlMe₃ monomer binds at O–H and loses Me as CH₄; and in this step the radical OH replaces the grafted group's Me, which leaves as a radical", "sort": "ligand's substitution by a radical", "process": "Steps of this sort occur in a plasma's half-cycle of atomic layer deposition. These molecules and this surface are one of many combinations that were calculated for comparison, and need not be a working process.", "equation": "O–AlMe₂* + OH → O–AlMe(OH)* + Me", "notation": "A star marks what is bound to the surface. The atoms before a grafted atom count the surface's hydrogens that its ligands have taken, and it may be bonded to more. Me is methyl.", "surface": "α-cristobalite SiO₂(101) with 4.9 single silanols per nm², carrying the product of O–H* + AlMe₃ → O–AlMe₂* + CH₄. Its Al atom is bonded to one O and one OH of the face's own", "molecules": ["AlMe₃, trimethylaluminium (TMA)", "OH, hydroxyl radical"], "series": [{"series": "on several surfaces: first AlMe₃ monomer binds at X–H and loses Me as CH₄; and in this step the radical OH replaces the grafted group's Me, which leaves as a radical", "what_changes": "the surface", "here": "α-cristobalite SiO₂(101) with 4.9 single silanols per nm²"}, {"series": "on α-cristobalite SiO₂(101) with 4.9 single silanols per nm²: first MMe₃ binds at O–H and loses Me as CH₄; and in this step the radical OH replaces the grafted group's Me, which leaves as a radical", "what_changes": "the central atom M", "here": "Al"}, {"series": "on α-cristobalite SiO₂(101) with 4.9 single silanols per nm²: first AlL₃ binds at O–H and loses L as HL; and in this step the radical OH replaces the grafted group's L, which leaves as a radical", "what_changes": "the ligand L", "here": "Me"}, {"series": "on α-cristobalite SiO₂(101) with 4.9 single silanols per nm²: first a precursor of Al binds at O–H and loses Me as CH₄; and in this step the radical OH replaces the grafted group's Me, which leaves as a radical", "what_changes": "the rest of the precursor", "here": "AlMe₃ monomer"}, {"series": "on α-cristobalite SiO₂(101) with 4.9 single silanols per nm²: first AlMe₃ monomer binds at O–H and loses Me as CH₄; and in this step the radical R replaces the grafted group's Me, which leaves as a radical", "what_changes": "the radical R", "here": "OH"}], "method": {"slab": "The slab was cut from the bulk crystal, with two sheets of tetrahedra. Its lowest layers are held at the bulk's places, and their cut bonds are capped with H. Its top was annealed with the learned potential PET-MAD-S 1.6, and r²SCAN+rVV10 then chose among several forms. The cell has r²SCAN+rVV10's own lattice constants. For this record DFT relaxed all but the 40 held atoms of the slab's 120 (AlSi₃₂C₂H₂₁O₆₄), in a periodic cell of 12.86 by 12.86 Å at 99° (1.63 nm²) that is 25 Å high. Any DFT that went into making the slab beforehand, as for its lattice constants, was done in our DFT code, another plane-wave PAW code.", "dft": "Plane-wave PAW DFT in VASP 6.6.1, with a cutoff of 500 eV, the Γ point alone, Gaussian smearing of 0.01 eV and a dipole correction. Each gas is one molecule in a box, at the same cutoff. The PAW datasets are VASP's Al, C_GW_new, H_GW, O_GW_new and Si, whose projectors are applied in real space on slabs. Structures were converged on r²SCAN+rVV10's own forces, to 0.03 eV/Å unless a doubt says otherwise, by our optimiser, in which a learned potential only chooses the next point. Each energy is then a single point from a fresh start, with its total moment held at a whole number. Where a closed shell on a slab had orbitals that polarise easily, or a narrow gap, a start with opposed moments was tried too, and a triplet if that won, if the gap was narrow or, in r²SCAN+rVV10, if one atom had filled and empty levels close together. A molecule with a small gap was tried at other total moments. Other methods began from r²SCAN+rVV10's moments, and on a slab kept an open shell's total. The lowest state is given, and that search can miss a lower one. The values in HSE06-D3(BJ), rev-vdW-DF2 and RPBE are such single points on r²SCAN+rVV10's structures, and not those methods' own minima or saddles. RPBE has no dispersion term, so can put a state that dispersion binds, as it does a large adsorbed molecule, far too high. Short launches in RPBE start each run, seed its spins, and print the charges of r²SCAN+rVV10's orbitals, which they then hold still. Their energies and forces, of which VASP can warn, aren't used.", "search": "Paths were searched with the potential PET-MAD (PET-MAD-S 1.6, learned from r²SCAN without spin), with D3(BJ) added. From 2 choices of reacting atoms it relaxed 222 poses with the bonds half made, tried to climb from 33 of them to saddles, and drove the bonds from 20 other starts, and found 17 paths, repeats included. 2 of the lowest paths were then tried in DFT. The record gives one that runs downhill from the gas if there is one, and otherwise the lowest, preferring those without side reactions. Each saddle has a negative curvature in DFT, and was followed down on both sides. A lower path, or another reaction altogether, may exist. Any barrier between the gas and the path's start wasn't searched for in DFT.", "clusters": "A value “on a cluster” is the slab's in HSE06-D3(BJ), plus the named method's less HSE06-D3(BJ)'s on C2H12AlO3Si, which is cut from each structure around the reacting atoms, with H on its 4 cut bonds. A gas is its own cluster. Those runs are PySCF's, all-electron and scalar-relativistic (X2C), with density fitting and no counterpoise correction. The functionals are in x2c-TZVPPall with added diffuse functions, and the VV10 and rVV10 terms are evaluated on densities that were converged without them. CCSD(T) is on restricted Hartree–Fock orbitals in x2c-TZVPPall, with a frozen core, and without the empty natural orbitals that MP2 and HSE06 hardly fill. MP2 adds those orbitals and the step to x2c-QZVPPall with diffuse functions, without extrapolating. Whatever the cluster leaves out, such as most of a molecule's binding by dispersion, stays the hybrid's. As a test of the cut, the change from r²SCAN+rVV10 to HSE06-D3(BJ) in the barrier differs by 0.02 eV between cluster and slab, or 13% of that value. In six other cases, ωB97M-V's values on a cluster lay a mean 0.07 eV (6%) from its values on the whole slab in our DFT code, mostly binding more, and 0.19 eV (25%) for one adsorption.", "zero_point_terms": "They are harmonic, from the vibrations of 14 atoms at and around the reacting bonds, with all the others held. Each is for r²SCAN+rVV10's own states, and needn't suit a method whose value is between others. DFT's are from central differences of 0.03 Å, which soften the turning of an X–H, so that a free H₂'s or HF's reads up to about 200i cm⁻¹. "}, "known_errors": ["This sort of step hasn't been checked against measurements. Where 17 of our saddles' energies from the gas were set against experiments, mostly for small molecules on silicon and metals, r²SCAN+rVV10 was off by 0.38 eV on average (70% of their mean size), and too low in 16. On the same structures the error was 0.30 eV (55%) in rev-vdW-DF2, 0.28 eV (51%) in RPBE. These checks, and any counts of repeated searches, are from calculations in our DFT code, another code. On our DFT code's structures for 81 cases, VASP's barriers and energies differed from that code's by a mean 0.016 eV in r²SCAN+rVV10 (1.4% of their mean size), by 0.009 eV or less in HSE06-D3(BJ) and RPBE (under 1%), and by 0.031 eV in rev-vdW-DF2 (3%). In the 38 quickest of 64 cases that were repeated whole, r²SCAN+rVV10's values differed by a median 0.013 eV (1%). But three of those searches ended with another path or site, and had values up to fourfold, or 1.5 eV, apart.", "In 97 random steps of this kind, searched with one potential, a second search with twice the tries found a path more than 0.1 eV lower, or one with no barrier, in 16, where barriers averaged 0.9 eV. Three slower ones hadn't ended, and neither search can find a mechanism that wasn't among its routes.", "In our DFT code, a finer k-mesh moved barriers and reaction energies by under 0.01 eV on average (under 1%), and by 0.17 eV at most.", "Energies are electronic ones, extrapolated to no smearing, with no zero-point, thermal or entropy terms and no spin–orbit coupling. They hold for this slab and coverage, and the slab's size wasn't varied for this case."], "doubts": ["Some of these results are doubtful; see the notes after them."], "reacting_bonds": {"site_and_mechanism": "at the grafted Al", "bonds_to_form": ["Al112–O121"], "bonds_to_break": ["Al112–C117"]}, "outcome": "One saddle was found on the path. The path's largest rise is from intermediate 1 to the products apart.", "values": [{"quantity": "barrier", "definition": "The energy of the saddle less that of the adsorbed complex. The path itself starts 0.10 eV above the latter, and no barrier between those two was calculated.", "eV": {"r²SCAN+rVV10": 0.12, "CCSD(T) on a cluster": 0.07, "HSE06-D3(BJ)": 0.1, "rev-vdW-DF2": 0.15, "RPBE": 0.09, "ωB97M-V on a cluster": 0.07}, "agreement": "The slab's 3 methods with dispersion span 0.05 eV, or 42% of r²SCAN+rVV10's value.", "zero_point_term_to_add_eV": {"r²SCAN+rVV10": -0.04}}, {"quantity": "saddle's energy from the gas", "definition": "The energy of the saddle less that of the reactants apart. It's negative where the saddle lies below the gas's level.", "eV": {"r²SCAN+rVV10": -2.16, "CCSD(T) on a cluster": -1.99, "HSE06-D3(BJ)": -2.02, "rev-vdW-DF2": -2.22, "RPBE": -2.06, "ωB97M-V on a cluster": -1.98}, "agreement": "The slab's 3 methods with dispersion agree on the sign, and span 0.20 eV, or 9% of r²SCAN+rVV10's value. RPBE, without dispersion, has the same sign as r²SCAN+rVV10.", "zero_point_term_to_add_eV": {"r²SCAN+rVV10": 0.03}}, {"quantity": "reverse barrier", "definition": "The energy of the saddle less that of intermediate 1.", "eV": {"r²SCAN+rVV10": 0.41, "CCSD(T) on a cluster": 0.51, "HSE06-D3(BJ)": 0.37, "rev-vdW-DF2": 0.31, "RPBE": 0.17, "ωB97M-V on a cluster": 0.45}, "agreement": "The slab's 3 methods with dispersion span 0.10 eV, or 24% of r²SCAN+rVV10's value.", "zero_point_term_to_add_eV": {"r²SCAN+rVV10": 0.0}}, {"quantity": "largest rise", "definition": "Each method's own largest rise from one state to a later one, between the reactants and the products, among the states that it calculated. In r²SCAN+rVV10 it's from intermediate 1 to the products apart.", "eV": {"r²SCAN+rVV10": 0.21, "CCSD(T) on a cluster": 0.2, "HSE06-D3(BJ)": 0.22, "rev-vdW-DF2": 0.21, "RPBE": 0.09, "ωB97M-V on a cluster": 0.22}, "agreement": "The slab's 3 methods with dispersion span 0.01 eV, or 5% of r²SCAN+rVV10's value.", "zero_point_term_to_add_eV": {"r²SCAN+rVV10": -0.05}}, {"quantity": "adsorption energy, with the surface already a radical", "definition": "The energy of the adsorbed complex less that of the reactants apart. In that state the surface already has unpaired spins, so the gas isn't merely adsorbed. Only places near the reacting sites were searched.", "eV": {"r²SCAN+rVV10": -2.29, "CCSD(T) on a cluster": -2.05, "HSE06-D3(BJ)": -2.13, "rev-vdW-DF2": -2.37, "RPBE": -2.15, "ωB97M-V on a cluster": -2.05}, "agreement": "The slab's 3 methods with dispersion agree on the sign, and span 0.24 eV, or 10% of r²SCAN+rVV10's value. RPBE, without dispersion, has the same sign as r²SCAN+rVV10.", "zero_point_term_to_add_eV": {"r²SCAN+rVV10": 0.07}}, {"quantity": "reaction energy", "definition": "The energy of the products apart less that of the reactants apart. It's negative where the step releases energy. The surface after was relaxed from this path's end, and may not be in its lowest form.", "eV": {"r²SCAN+rVV10": -2.36, "CCSD(T) on a cluster": -2.3, "HSE06-D3(BJ)": -2.17, "rev-vdW-DF2": -2.32, "RPBE": -2.27, "ωB97M-V on a cluster": -2.22}, "agreement": "The slab's 3 methods with dispersion agree on the sign, and span 0.19 eV, or 8% of r²SCAN+rVV10's value. RPBE, without dispersion, has the same sign as r²SCAN+rVV10.", "zero_point_term_to_add_eV": {"r²SCAN+rVV10": -0.02}}, {"quantity": "reaction energy to the lowest product found", "definition": "The same equation's energy, to the lowest product of a separate search over sites and conformers, which a learned potential proposed and DFT relaxed. No path to that product was calculated. This case's series take this value. Its route or site, before it relaxed: at the grafted Al. In it Al112 is bonded to O98, O121, C117 and O105; O121 is bonded to H122 and Al112.", "eV": {"r²SCAN+rVV10": -2.49, "HSE06-D3(BJ)": -2.29, "rev-vdW-DF2": -2.47, "RPBE": -2.38}, "agreement": "The slab's 3 methods with dispersion agree on the sign, and span 0.20 eV, or 8% of r²SCAN+rVV10's value. RPBE, without dispersion, has the same sign as r²SCAN+rVV10."}, {"quantity": "reaction energy before anything leaves", "definition": "The energy of the path's end less that of the reactants apart.", "eV": {"r²SCAN+rVV10": -2.55, "CCSD(T) on a cluster": -2.49, "HSE06-D3(BJ)": -2.37, "rev-vdW-DF2": -2.51, "RPBE": -2.18, "ωB97M-V on a cluster": -2.42}, "agreement": "The slab's 3 methods with dispersion agree on the sign, and span 0.18 eV, or 7% of r²SCAN+rVV10's value. RPBE, without dispersion, has the same sign as r²SCAN+rVV10.", "zero_point_term_to_add_eV": {"r²SCAN+rVV10": 0.02}}, {"quantity": "desorption energy of what leaves", "definition": "The energy of the products apart less that of the path's end. It includes the surface's relaxation afterwards, and no barrier to it was searched for.", "eV": {"r²SCAN+rVV10": 0.2, "CCSD(T) on a cluster": 0.19, "HSE06-D3(BJ)": 0.21, "rev-vdW-DF2": 0.19, "RPBE": -0.09, "ωB97M-V on a cluster": 0.2}, "agreement": "The slab's 3 methods with dispersion agree on the sign, and span 0.02 eV, or 10% of r²SCAN+rVV10's value. RPBE, without dispersion, has the opposite sign to r²SCAN+rVV10.", "zero_point_term_to_add_eV": {"r²SCAN+rVV10": -0.04}}], "rate_constants": {"about": "log₁₀ of rates in s⁻¹ over one saddle at one site, by harmonic transition-state theory. Each takes its method's energies, and r²SCAN+rVV10's quantum vibrations of the atoms that the zero-point terms cover, with those under 50 cm⁻¹ raised to that. The spread is that of the methods with dispersion. It isn't the whole error, since tunnelling, other paths, anharmonic motion and the other atoms' entropy are left out. None is given where a barrier is too low for the theory, or from a molecule that the method binds by under 3kT. They haven't been checked against measurements, and aren't rates of growth or etching.", "tables": [{"of": "From the adsorbed complex over the saddle. The molecule can desorb instead, so this doesn't rank gases by how readily they react.", "rates": [{"celsius": 100, "log10_per_second": {"r²SCAN+rVV10": null, "CCSD(T) on a cluster": null, "HSE06-D3(BJ)": null, "rev-vdW-DF2": 11.7, "RPBE": null, "ωB97M-V on a cluster": null}}, {"celsius": 200, "log10_per_second": {"r²SCAN+rVV10": null, "CCSD(T) on a cluster": null, "HSE06-D3(BJ)": null, "rev-vdW-DF2": 12.1, "RPBE": null, "ωB97M-V on a cluster": null}}]}, {"of": "Backwards from intermediate 1 over the saddle. The molecule can desorb instead, so this doesn't rank gases by how readily they react.", "rates": [{"celsius": 100, "log10_per_second": {"r²SCAN+rVV10": 7.1, "CCSD(T) on a cluster": 5.7, "HSE06-D3(BJ)": 7.7, "rev-vdW-DF2": 8.5, "RPBE": null, "ωB97M-V on a cluster": 6.5}, "spread_in_decades": 2.8}, {"celsius": 200, "log10_per_second": {"r²SCAN+rVV10": 8.3, "CCSD(T) on a cluster": 7.1, "HSE06-D3(BJ)": 8.7, "rev-vdW-DF2": 9.4, "RPBE": null, "ωB97M-V on a cluster": 7.8}, "spread_in_decades": 2.3}, {"celsius": 300, "log10_per_second": {"r²SCAN+rVV10": 9.0, "CCSD(T) on a cluster": null, "HSE06-D3(BJ)": 9.4, "rev-vdW-DF2": 9.9, "RPBE": null, "ωB97M-V on a cluster": 8.6}}]}]}, "notes": ["Where two minima follow each other on the path, the saddle between them wasn't located. They can differ in conformation or in bonding.", "HSE06-D3(BJ)'s exact exchange is on VASP's coarser grid (PRECFOCK = Fast). "], "states": {"about": "All of these are r²SCAN+rVV10's, unless a key names another method. An atom's number is its place in the cell, and a bonded neighbour is any atom within about 1.3 times the sum of the covalent radii, which at a saddle can be a mere contact. Energies count from the surface before the step, with any arriving gas far away. An imaginary wavenumber is from DFT's curvature along a direction that the optimiser's model gave, so its size is roughly a lower limit. Stiff vibrations are the harmonic ones above 1300 cm⁻¹, of the atoms around the reacting bonds alone. An atom's moment is that within its Voronoi cell. A slab's gap and edges are those of the whole thin slab at its k-points, surface states and underside included, so they aren't the material's own. Where a molecule has no bound empty level, its LUMO is a state of its box. The dipole is the whole cell's, and is positive where its positive end is on top. Bader's charges are from VASP's smooth valence density, in basins that critic2 found, and in tests lay up to 0.23 e from those of our DFT code (about 6% of Si's, and 10% of H's). ", "in_order": [{"state": "the surface before the step", "is": "a minimum", "lengths_Å": {"Al112–C117": 1.96}, "bonded_neighbours_Å": {"Al112": "O98 1.75, O105 1.99, C113 1.96, C117 1.96", "C117": "H118 1.10, H120 1.10, H119 1.10, Al112 1.96"}, "bader_charges_e": {"Al112": 2.37, "C117": -0.63}, "gap_eV": {"r²SCAN+rVV10": 5.11, "HSE06-D3(BJ)": 5.93}, "band_edges_from_the_vacuum_eV": {"r²SCAN+rVV10": {"highest_filled": -6.67, "lowest_empty": -1.56}, "HSE06-D3(BJ)": {"highest_filled": -7.3, "lowest_empty": -1.37}}, "dipole_e_Å": -0.08}, {"state": "the arriving gas", "is": "a molecule of HO", "stiff_vibrations_per_cm": [3693], "bonded_neighbours_Å": {"O121": "H122 0.97"}, "bader_charges_e": {"O121": -0.61}, "moments_muB": {"molecule": 1.0, "O121": 0.95}, "homo_lumo_gap_eV": {"r²SCAN+rVV10": 2.33, "HSE06-D3(BJ)": 4.09}}, {"state": "the adsorbed complex", "is": "a minimum off the path, the lowest that was found with the gas whole, which may lie at another site", "energy_eV": -2.29, "lengths_Å": {"O121–Al112": 1.75, "H122–Al112": 2.39}, "bonded_neighbours_Å": {"Al112": "O98 1.69, O121 1.75, C117 1.96, C113 2.25", "O121": "H122 0.96, Al112 1.75", "H122": "O121 0.96"}, "bader_charges_e": {"Al112": 2.37, "O121": -1.45, "H122": 0.65, "sum over the atoms from the gas": -0.8}, "moments_muB": {"cell": 1.0, "C113": 0.57, "C117": 0.11}, "gap_eV": {"r²SCAN+rVV10": 2.24, "HSE06-D3(BJ)": 3.05}, "dipole_e_Å": 0.59, "other_bonds_since_the_reactants": "O105–Al112 parted"}, {"state": "the path's start", "is": "a minimum", "energy_eV": -2.18, "lengths_Å": {"Al112–O121": 1.75, "Al112–C117": 2.25}, "other_bonds_since_the_reactants": "O105–Al112 parted"}, {"state": "the saddle", "is": "a saddle", "energy_eV": -2.16, "lengths_Å": {"Al112–O121": 1.74, "Al112–C117": 2.37}, "angles_deg": {"C117–Al112–O121": 98}, "bonded_neighbours_Å": {"Al112": "O98 1.71, O121 1.74, C113 1.94, C117 2.37", "C117": "H118 1.08, H119 1.08, H120 1.09, Al112 2.37", "O121": "H122 0.96, Al112 1.74"}, "bader_charges_e": {"Al112": 2.37, "C117": -0.34, "O121": -1.45}, "moments_muB": {"cell": 1.0, "C117": 0.61}, "gap_eV": {"r²SCAN+rVV10": 2.52, "HSE06-D3(BJ)": 3.31}, "dipole_e_Å": 0.51, "other_bonds_since_the_reactants": "O105–Al112 parted"}, {"state": "intermediate 1", "is": "a minimum", "energy_eV": -2.57, "lengths_Å": {"Al112–O121": 1.75, "Al112–C117": 3.57}, "bonded_neighbours_Å": {"Al112": "O98 1.74, O121 1.75, O105 1.96, C113 1.94", "C117": "H118 1.08, H119 1.08, H120 1.08", "O121": "H122 0.96, Al112 1.75"}, "bader_charges_e": {"Al112": 2.42, "C117": -0.15, "O121": -1.46}, "moments_muB": {"cell": 1.0, "C117": 0.69}, "gap_eV": {"r²SCAN+rVV10": 3.51, "HSE06-D3(BJ)": 4.2}, "dipole_e_Å": 0.03}, {"state": "the path's end", "is": "a minimum", "energy_eV": -2.55, "lengths_Å": {"Al112–O121": 1.75, "Al112–C117": 3.95}, "bonded_neighbours_Å": {"Al112": "O98 1.73, O121 1.75, O105 1.96, C113 1.94", "C117": "H120 1.08, H119 1.08, H118 1.08", "O121": "H122 0.96, Al112 1.75"}, "bader_charges_e": {"Al112": 2.42, "C117": -0.1, "O121": -1.44}, "moments_muB": {"cell": 1.0, "C117": 0.73}, "gap_eV": {"r²SCAN+rVV10": 3.63, "HSE06-D3(BJ)": 4.34}, "dipole_e_Å": 0.06}, {"state": "the surface after the step", "is": "a minimum", "lengths_Å": {"Al112–O121": 1.75}, "stiff_vibrations_per_cm": [1442, 1451, 3002, 3070, 3087, 3674, 3867], "bonded_neighbours_Å": {"Al112": "O98 1.73, O121 1.75, O105 1.96, C113 1.94", "O121": "H122 0.96, Al112 1.75"}, "bader_charges_e": {"Al112": 2.42, "O121": -1.46}, "gap_eV": {"r²SCAN+rVV10": 5.87, "HSE06-D3(BJ)": 6.73}, "band_edges_from_the_vacuum_eV": {"r²SCAN+rVV10": {"highest_filled": -7.32, "lowest_empty": -1.45}, "HSE06-D3(BJ)": {"highest_filled": -8.02, "lowest_empty": -1.29}}, "dipole_e_Å": 0.1}, {"state": "the leaving gas", "is": "a molecule of CH₃", "stiff_vibrations_per_cm": [1393, 1395, 3106, 3290, 3295], "bonded_neighbours_Å": {"C117": "H119 1.08, H120 1.08, H118 1.08"}, "bader_charges_e": {"C117": -0.16}, "moments_muB": {"molecule": 1.0, "C117": 0.73}, "homo_lumo_gap_eV": {"r²SCAN+rVV10": 3.83, "HSE06-D3(BJ)": 4.4}}]}, "structures": {"about": "Positions in Å of the reacting groups and the atoms that hold them, with the vacuum along +z. The slab is periodic in its plane, so two bonded atoms may be printed a cell apart. The minima and saddles are r²SCAN+rVV10's.", "the path's start": "O98 1.38 11.13 13.85; O105 5.02 11.72 14.34; Al112 1.77 10.40 15.35; C113 1.19 11.31 16.99; C117 0.27 8.74 15.51; H118 0.32 8.36 16.52; H119 -0.65 9.25 15.22; H120 0.79 8.18 14.73; O121 3.35 9.67 15.30; H122 3.78 9.43 16.13", "the saddle": "O98 1.49 11.19 13.81; O105 4.84 11.73 14.32; Al112 2.05 10.65 15.34; C113 1.81 11.81 16.87; C117 0.27 9.13 15.65; H118 0.40 8.87 16.69; H119 -0.56 9.77 15.37; H120 0.64 8.43 14.90; O121 3.36 9.49 15.32; H122 3.72 9.21 16.16", "the path's end": "O98 1.70 11.31 13.76; O105 4.66 11.54 14.13; Al112 2.93 11.17 14.98; C113 2.72 12.47 16.40; C117 -0.32 8.96 15.34; H118 -0.21 9.87 15.92; H119 -1.31 8.59 15.11; H120 0.56 8.44 14.97; O121 3.42 9.53 15.31; H122 3.06 9.03 16.05"}, "notes_on_the_results": {"doubts": ["In the adsorbed complex the surface's own atoms have moments of 1.0 μB in all, where they had almost none. So an electron has already passed, or a bond has opened, and any value that counts from that state isn't from the unreacted gas."]}, "run_times": ["search for the lowest product with the learned potential PET-MAD and D3(BJ), 2 runs (122 to 125 atoms): 448 to 918 s each on 16 vCPUs (AMD EPYC).", "first guesses at the step's saddles with the learned potential PET-MAD and D3(BJ) (125 atoms): 530 s on 16 vCPUs (AMD EPYC).", "relaxations with a learned potential, and not DFT (120 atoms): 61 s on one shared H100.", "checks of the proposed structures with the learned potential PET-MAD and D3(BJ) (125 atoms): 47 s on 8 vCPUs (AMD EPYC).", "search for the step's paths with the learned potential PET-MAD and D3(BJ) (122 atoms): 6,458 s on 16 vCPUs (AMD EPYC).", "single points of a molecule or a capped cluster in HSE06-D3(BJ), ωB97M-V, r²SCAN+rVV10, in a triple-zeta basis, in PySCF, 8 runs (2 to 19 atoms): 20 to 293 s each on 8 vCPUs (AMD EPYC, Intel Xeon).", "CCSD(T) of a molecule or a capped cluster in a triple-zeta basis, with MP2 in a quadruple-zeta one, in PySCF, 4 runs (2 to 17 atoms): 14 to 158 s each on 8 vCPUs (AMD EPYC, Intel Xeon).", "CCSD(T) of a molecule or a capped cluster in a triple-zeta basis, with MP2 in a quadruple-zeta one, in PySCF, 4 runs (19 atoms): 1,219 to 2,822 s each on 16 vCPUs (AMD EPYC, Intel Xeon)."]}